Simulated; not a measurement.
{"formula": "K2SbB3O8", "space_group": "P2_1/c", "property": "phonon spectrum", "method": {"name": "harmonic phonons by finite displacements in r²SCAN", "program": "The DFT code for the forces and phonopy 4.13 for the interpolation, with our own scripts for the force constants and sums", "known_error": "In our tests of r²SCAN on insulators without moments, the highest optical frequency at Γ, without any longitudinal shift, was typically 1.3% from the measured one (91 crystals) and the entropy at 298 K 1.2% (62), with nine in ten within about 6 and 4%, but one soft polar mode was 30% too low."}, "notes": ["The force constants are from frozen waves at 8 distinct wavevectors, on a superlattice that is at least 11 Å across.", "The LO–TO splitting is from Born charges and ε∞ found by perturbation theory with r²SCAN.", "The optical frequencies at Γ are without the shift of the longitudinal modes.", "The sums over the modes are given whether or not the crystal survives to each temperature, and leave out anharmonicity and thermal expansion.", "An instability between the calculated wavevectors could be missed, as could a weak one to a uniform strain.", "The Debye temperature is that of a Debye spectrum with the same mean frequency, and can lie far from the usual one, which rests on the sound waves.", "The dispersion's lines are in the reciprocal axes of the conventional cell, and run from Γ up to the wave that doubles the primitive cell. A point with * is interpolated, which is least sure for the lowest branches, and can make a real mode imaginary. At ζ = 0 the longitudinal modes have their shift for that direction. Only the lowest and the highest modes are listed, and … stands for the rest.", "Wavevectors q are in the reciprocal axes of the conventional cell.", "The values leave out spin–orbit coupling.", "The remaining notes are on the crystal's structure and ground state.", "The gap in r²SCAN is typically 20 to 30% too narrow, by our tests."], "structure": {"cell": {"a": 5.909, "b": 11.09, "c": 10.973, "beta": 103.23}, "sites": [["K", "4e", 0.2015, 0.1006, 0.4073], ["K", "4e", 0.2512, 0.1039, 0.0165], ["Sb", "4e", 0.3684, 0.6758, 0.7161], ["B", "4e", 0.1005, 0.1585, 0.7068], ["B", "4e", 0.2404, 0.7356, 0.4424], ["B", "4e", 0.3257, 0.5354, 0.1966], ["O", "4e", 0.0114, 0.7418, 0.8948], ["O", "4e", 0.05, 0.6278, 0.7088], ["O", "4e", 0.1571, 0.0466, 0.646], ["O", "4e", 0.2687, 0.6542, 0.1732], ["O", "4e", 0.303, 0.6459, 0.532], ["O", "4e", 0.3111, 0.2157, 0.7818], ["O", "4e", 0.4176, 0.7085, 0.9002], ["O", "4e", 0.4567, 0.5, 0.7394]], "relaxed_in": "r²SCAN", "starting_structure": "a measured one from the Crystallography Open Database"}, "values": {"has_imaginary_modes": false, "highest_frequency_cm-1": 1400, "optical_frequencies_at_gamma_cm-1": [44, 75, 79, 80, 87, 87, 89, 89, 99, 100, 104, 105, 109, 110, 110, 114, 116, 122, 125, 129, 132, 132, 137, 137, 137, 141, 142, 153, 154, 156, 159, 162, 168, 168, 172, 175, 183, 187, 187, 187, 194, 198, 207, 208, 212, 214, 216, 224, 234, 237, 241, 251, 255, 257, 258, 271, 273, 276, 279, 282, 283, 285, 288, 294, 294, 320, 324, 350, 351, 352, 358, 358, 366, 374, 381, 383, 383, 389, 399, 406, 406, 420, 420, 421, 421, 424, 433, 435, 441, 510, 520, 528, 530, 557, 561, 561, 564, 613, 615, 616, 621, 654, 656, 657, 659, 668, 668, 671, 673, 678, 678, 680, 682, 706, 709, 711, 713, 714, 717, 719, 722, 731, 733, 734, 735, 832, 833, 834, 836, 850, 851, 857, 865, 894, 912, 917, 933, 945, 946, 949, 951, 1036, 1038, 1038, 1047, 1049, 1051, 1059, 1061, 1217, 1226, 1231, 1257, 1289, 1292, 1292, 1295, 1305, 1321, 1354, 1359, 1360, 1364, 1370, 1390], "highest_longitudinal_frequency_at_gamma_cm-1": 1394, "frequencies_at_zone_boundary_cm-1": {"q = (0, 1/2, 0)": [31, 31, 51, 51, 71, 71, 86, 86, 88, 88, 95, 95, 103, 103, 105, 105, 111, 111, 116, 116, 120, 120, 125, 125, 128, 128, 142, 142, 144, 144, 156, 156, 159, 159, 163, 163, 170, 170, 178, 178, 188, 188, 192, 192, 195, 195, 210, 210, 221, 221, 231, 231, 237, 237, 255, 255, 266, 266, 269, 269, 279, 279, 283, 283, 291, 291, 301, 301, 323, 323, 346, 346, 357, 357, 359, 359, 379, 379, 387, 387, 391, 391, 408, 408, 418, 418, 424, 424, 427, 427, 442, 442, 514, 514, 529, 529, 560, 560, 564, 564, 614, 614, 622, 622, 656, 656, 659, 659, 670, 670, 671, 671, 678, 678, 680, 680, 709, 709, 710, 710, 716, 716, 723, 723, 731, 731, 739, 739, 833, 833, 834, 834, 854, 854, 871, 871, 905, 905, 928, 928, 947, 947, 951, 951, 1038, 1038, 1042, 1042, 1052, 1052, 1063, 1063, 1228, 1228, 1232, 1232, 1291, 1291, 1301, 1301, 1333, 1333, 1360, 1360, 1370, 1370, 1392, 1392], "q = (0, 0, 1/2)": [39, 39, 53, 53, 72, 72, 81, 81, 88, 88, 93, 93, 101, 101, 106, 106, 115, 115, 117, 117, 120, 120, 124, 124, 136, 136, 139, 139, 139, 139, 156, 156, 161, 161, 164, 164, 172, 172, 179, 179, 184, 184, 190, 190, 203, 203, 209, 209, 214, 214, 232, 232, 248, 248, 249, 249, 256, 256, 274, 274, 280, 280, 284, 284, 290, 290, 297, 297, 335, 335, 338, 338, 351, 351, 363, 363, 380, 380, 382, 382, 391, 391, 405, 405, 420, 420, 426, 426, 440, 440, 441, 441, 516, 516, 530, 530, 559, 559, 563, 563, 615, 615, 620, 620, 655, 655, 658, 658, 668, 668, 672, 672, 679, 679, 681, 681, 708, 708, 711, 711, 718, 718, 723, 723, 734, 734, 735, 735, 833, 833, 835, 835, 853, 853, 860, 860, 908, 908, 933, 933, 946, 946, 950, 950, 1039, 1039, 1044, 1044, 1051, 1051, 1062, 1062, 1223, 1223, 1260, 1260, 1292, 1292, 1300, 1300, 1321, 1321, 1354, 1354, 1362, 1362, 1383, 1383], "q = (1/2, 1/2, 0)": [47, 47, 64, 64, 67, 67, 87, 87, 92, 92, 102, 102, 110, 110, 111, 111, 116, 116, 117, 117, 120, 120, 130, 130, 135, 135, 140, 140, 147, 147, 151, 151, 157, 157, 171, 171, 175, 175, 181, 181, 188, 188, 200, 200, 206, 206, 217, 217, 223, 223, 231, 231, 239, 239, 248, 248, 265, 265, 271, 271, 279, 279, 285, 285, 298, 298, 305, 305, 335, 335, 349, 349, 357, 357, 368, 368, 374, 374, 386, 386, 389, 389, 397, 397, 405, 405, 417, 417, 436, 436, 448, 448, 508, 508, 531, 531, 551, 551, 553, 553, 602, 602, 603, 603, 650, 650, 653, 653, 666, 666, 669, 669, 685, 685, 689, 689, 700, 700, 705, 705, 717, 717, 723, 723, 730, 730, 732, 732, 844, 844, 849, 849, 858, 858, 860, 860, 919, 919, 922, 922, 956, 956, 984, 984, 1029, 1029, 1035, 1035, 1048, 1048, 1058, 1058, 1229, 1229, 1232, 1232, 1294, 1294, 1300, 1300, 1334, 1334, 1350, 1350, 1368, 1368, 1399, 1399], "q = (1/2, 0, 0)": [49, 51, 53, 62, 66, 80, 84, 86, 91, 100, 102, 106, 108, 110, 110, 115, 117, 118, 118, 119, 121, 123, 126, 135, 135, 136, 137, 139, 143, 145, 149, 152, 164, 166, 168, 168, 169, 175, 177, 180, 181, 194, 199, 199, 202, 214, 219, 220, 225, 225, 229, 230, 236, 237, 242, 243, 258, 267, 267, 271, 274, 280, 286, 294, 298, 301, 304, 305, 332, 339, 345, 349, 352, 364, 369, 372, 376, 380, 380, 385, 390, 394, 395, 398, 405, 409, 410, 421, 436, 437, 443, 450, 508, 508, 529, 532, 542, 542, 562, 565, 601, 601, 602, 604, 647, 651, 653, 654, 666, 666, 668, 672, 682, 686, 687, 689, 698, 704, 704, 707, 713, 717, 723, 723, 730, 731, 732, 734, 843, 846, 848, 851, 857, 858, 860, 860, 918, 920, 924, 925, 942, 965, 966, 1001, 1026, 1033, 1035, 1035, 1046, 1049, 1052, 1066, 1217, 1228, 1230, 1257, 1292, 1294, 1295, 1295, 1332, 1334, 1354, 1357, 1374, 1377, 1386, 1392], "q = (1/2, 0, 1/2)": [56, 56, 69, 69, 79, 79, 88, 88, 98, 98, 100, 100, 104, 104, 113, 113, 117, 117, 118, 118, 125, 125, 128, 128, 137, 137, 144, 144, 148, 148, 156, 156, 158, 158, 165, 165, 173, 173, 180, 180, 184, 184, 190, 190, 208, 208, 214, 214, 225, 225, 230, 230, 238, 238, 242, 242, 264, 264, 270, 270, 274, 274, 290, 290, 297, 297, 308, 308, 337, 337, 348, 348, 358, 358, 373, 373, 376, 376, 385, 385, 389, 389, 398, 398, 404, 404, 412, 412, 444, 444, 448, 448, 518, 518, 519, 519, 541, 541, 563, 563, 600, 600, 602, 602, 650, 650, 653, 653, 666, 666, 671, 671, 683, 683, 689, 689, 702, 702, 704, 704, 717, 717, 721, 721, 730, 730, 733, 733, 846, 846, 849, 849, 858, 858, 860, 860, 920, 920, 926, 926, 953, 953, 984, 984, 1029, 1029, 1035, 1035, 1047, 1047, 1058, 1058, 1222, 1222, 1242, 1242, 1293, 1293, 1298, 1298, 1336, 1336, 1354, 1354, 1377, 1377, 1385, 1385], "q = (1/2, 1/2, 1/2)": [58, 58, 60, 60, 81, 81, 90, 90, 93, 93, 101, 101, 105, 105, 112, 112, 115, 115, 119, 119, 129, 129, 131, 131, 138, 138, 139, 139, 146, 146, 149, 149, 158, 158, 170, 170, 172, 172, 181, 181, 188, 188, 192, 192, 210, 210, 210, 210, 224, 224, 232, 232, 237, 237, 251, 251, 266, 266, 269, 269, 280, 280, 285, 285, 297, 297, 304, 304, 336, 336, 350, 350, 362, 362, 366, 366, 376, 376, 385, 385, 393, 393, 396, 396, 405, 405, 409, 409, 444, 444, 448, 448, 518, 518, 519, 519, 552, 552, 553, 553, 601, 601, 602, 602, 651, 651, 652, 652, 668, 668, 669, 669, 686, 686, 688, 688, 702, 702, 703, 703, 718, 718, 721, 721, 731, 731, 732, 732, 846, 846, 848, 848, 858, 858, 860, 860, 920, 920, 923, 923, 968, 968, 971, 971, 1030, 1030, 1033, 1033, 1050, 1050, 1056, 1056, 1230, 1230, 1230, 1230, 1295, 1295, 1298, 1298, 1336, 1336, 1349, 1349, 1372, 1372, 1394, 1394], "q = (0, 1/2, 1/2)": [60, 60, 61, 61, 70, 70, 71, 71, 82, 82, 98, 98, 107, 107, 108, 108, 113, 113, 115, 115, 121, 121, 124, 124, 127, 127, 138, 138, 146, 146, 157, 157, 159, 159, 162, 162, 171, 171, 180, 180, 181, 181, 185, 185, 199, 199, 210, 210, 218, 218, 231, 231, 248, 248, 249, 249, 266, 266, 272, 272, 280, 280, 282, 282, 296, 296, 297, 297, 336, 336, 338, 338, 354, 354, 358, 358, 380, 380, 384, 384, 391, 391, 404, 404, 420, 420, 421, 421, 438, 438, 444, 444, 520, 520, 521, 521, 560, 560, 566, 566, 616, 616, 621, 621, 656, 656, 657, 657, 670, 670, 671, 671, 679, 679, 680, 680, 709, 709, 710, 710, 718, 718, 723, 723, 731, 731, 736, 736, 834, 834, 834, 834, 857, 857, 860, 860, 913, 913, 928, 928, 947, 947, 950, 950, 1039, 1039, 1040, 1040, 1056, 1056, 1062, 1062, 1232, 1232, 1232, 1232, 1295, 1295, 1300, 1300, 1332, 1332, 1358, 1358, 1374, 1374, 1377, 1377]}, "dispersion_cm-1": {"(ζ, 0, 0)": {"ζ = 0": [0, 0, 0, 44, 75, 79, 79, 87, 87, 89, 89, 99, 100, 104, 105, 109, 110, "…", 1359, 1362, 1370, 1389, 1390], "ζ = 1/4*": [46, 46, 52, 76, 77, 82, 82, 92, 94, 98, 98, 102, 103, 107, 110, "…", 1357, 1371, 1380, 1384, 1389], "ζ = 1/2": [49, 51, 53, 62, 66, 80, 84, 86, 91, 100, 102, 106, 108, 110, 110, "…", 1357, 1374, 1377, 1386, 1392]}, "(0, ζ, 0)": {"ζ = 0": [0, 0, 0, 44, 75, 79, 79, 87, 89, 89, 92, 100, 103, 105, 105, 110, 111, "…", 1360, 1365, 1370, 1390, 1394], "ζ = 1/4*": [17, 27, 37, 45, 71, 79, 81, 83, 88, 90, 92, 100, 103, 104, 104, "…", 1361, 1367, 1370, 1390, 1394], "ζ = 1/2": [31, 31, 51, 51, 71, 71, 86, 86, 88, 88, 95, 95, 103, 103, 105, 105, 111, 111, 116, 116, 120, 120, 125, 125, 128, 128, 142, 142, 144, 144, "…", 1301, 1301, 1333, 1333, 1360, 1360, 1370, 1370, 1392, 1392]}, "(0, 0, ζ)": {"ζ = 0": [0, 0, 0, 44, 75, 79, 79, 87, 87, 89, 89, 99, 101, 104, 105, 109, 110, "…", 1359, 1364, 1365, 1370, 1390], "ζ = 1/4*": [21, 27, 37, 54, 70, 71, 81, 83, 88, 90, 95, 99, 100, 101, 105, "…", 1358, 1360, 1364, 1376, 1388], "ζ = 1/2": [39, 39, 53, 53, 72, 72, 81, 81, 88, 88, 93, 93, 101, 101, 105, 105, 115, 115, 117, 117, 120, 120, 124, 124, 136, 136, 139, 139, 139, 139, "…", 1300, 1300, 1321, 1321, 1354, 1354, 1362, 1362, 1383, 1383]}}, "density_of_states": {"bin_width_cm-1": 100, "percent_of_modes": [7, 20, 13, 10, 6, 5, 10, 7, 5, 5, 5, 0, 4, 5, 0]}, "mean_frequency_cm-1": 524, "mean_frequency_by_element_cm-1": {"K": 134, "Sb": 243, "B": 880, "O": 524}, "debye_temperature_of_the_mean_frequency_K": 1006, "widest_gap_cm-1": 147, "branch_groups": [{"branches": 68, "range_cm-1": [0, 311], "kinetic_energy_percent": {"O": 45, "K": 35, "Sb": 14}}, {"branches": 24, "range_cm-1": [320, 450], "kinetic_energy_percent": {"O": 85}}, {"branches": 8, "range_cm-1": [508, 566], "kinetic_energy_percent": {"O": 79, "B": 17}}, {"branches": 4, "range_cm-1": [600, 624], "kinetic_energy_percent": {"O": 82, "B": 14}}, {"branches": 4, "range_cm-1": [647, 659], "kinetic_energy_percent": {"O": 83, "B": 15}}, {"branches": 8, "range_cm-1": [665, 690], "kinetic_energy_percent": {"O": 77, "B": 22}}, {"branches": 12, "range_cm-1": [698, 741], "kinetic_energy_percent": {"O": 56, "B": 43}}, {"branches": 8, "range_cm-1": [832, 878], "kinetic_energy_percent": {"O": 65, "B": 34}}, {"branches": 4, "range_cm-1": [894, 935], "kinetic_energy_percent": {"O": 53, "B": 47}}, {"branches": 4, "range_cm-1": [942, 1011], "kinetic_energy_percent": {"B": 68, "O": 32}}, {"branches": 8, "range_cm-1": [1026, 1070], "kinetic_energy_percent": {"O": 75, "B": 25}}, {"branches": 4, "range_cm-1": [1217, 1283], "kinetic_energy_percent": {"B": 75, "O": 25}}, {"branches": 12, "range_cm-1": [1289, 1400], "kinetic_energy_percent": {"B": 71, "O": 29}}], "zero_point_energy_meV_per_atom": 97.5, "vibrational_free_energy_meV_per_atom": {"50 K": 97, "100 K": 96, "200 K": 88, "298 K": 74, "600 K": 1, "1000 K": -146}, "vibrational_entropy_J_per_K_mol_atoms": {"50 K": 1.3, "100 K": 4.5, "200 K": 10.9, "298 K": 16.4, "600 K": 29.4, "1000 K": 40.8}, "isochoric_heat_capacity_J_per_K_mol_atoms": {"50 K": 2.8, "100 K": 6.8, "200 K": 12.1, "298 K": 15.6, "600 K": 21.1, "1000 K": 23.3}, "isochoric_specific_heat_at_298_K_J_per_g_K": 0.607, "mean_on_site_force_constant_N_per_m": {"K": 48, "Sb": 626, "B": 581, "O": 356}, "rms_displacement_along_one_axis_at_298_K_Å": {"K": 0.122, "Sb": 0.066, "B": 0.081, "O": 0.1}, "rms_displacement_along_one_axis_at_0_K_Å": {"K": 0.06, "Sb": 0.03, "B": 0.052, "O": 0.058}, "rms_displacement_by_axis_at_298_K_Å": {"K": {"a": 0.118, "b": 0.124, "c": 0.126}, "Sb": {"a": 0.057, "b": 0.068, "c": 0.075}, "B": {"a": 0.076, "b": 0.081, "c": 0.088}, "O": {"a": 0.09, "b": 0.1, "c": 0.113}}}, "ground_state": {"method": "r²SCAN", "program": "dft", "energy_above_hull_meV_per_atom": 0, "magnetic_order": "none"}, "notes_on_the_results": {"notes": ["The zone's boundary is listed only where a wave doubles the cell. The softest mode there has 38% of its kinetic energy on O, 36% on Sb and 18% on K, and moves the atoms mostly along c. O moves furthest."]}, "run_times": {"this_property": ["r²SCAN single point, 382 runs: from 7 s (56 atoms, 16 k-points) to 1.8 min (112 atoms, 8 k-points) on 16 vCPUs, summing to 2.1 h.", "r²SCAN DFPT permittivity and Born charges with their ground state (56 atoms, 16 k-points, further k-points of its own for the field's response): 27 s on 16 vCPUs (AMD EPYC).", "phonopy, phonon spectrum and thermal properties from given force constants (56 atoms): 23 s on 4 vCPUs (AMD EPYC).", "phonopy, phonon density of states from given force constants (56 atoms): 7 s on 4 vCPUs (AMD EPYC).", "phonopy, phonon dispersion from given force constants (56 atoms): 2 s on 4 vCPUs (AMD EPYC).", "Together these used 33 vCPU-hours."]}}